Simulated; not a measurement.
{"formula": "CrP2F", "space_group": "Cmcm", "property": "magnetic moments under pressure", "method": {"name": "r²SCAN, from cells of slightly less and more volume with the shape and atoms relaxed, at 0 K", "program": "dft", "known_error": "In our tests of r²SCAN on three strongly magnetic metals, the net moment's fall with pressure was within 12% of the measured one in two of them, but three times too small in YFe₂, and in 29 crystals whose d ln m/d ln V was 1 or more, another meta-GGA found no magnetic order in half, and typically differed by a factor of two in the rest."}, "notes": ["The remaining notes are on the crystal's structure and ground state.", "r²SCAN can give a metal moments that are too large, or that the real one lacks, and can choose the wrong order."], "caution": "Some of these results are doubtful; see the notes after them.", "structure": {"cell": {"a": 4.062, "b": 5.323, "c": 11.687}, "sites": [["Cr", "4c", 0, 0.1909, 0.25], ["P", "8f", 0, 0.1941, 0.0351], ["F", "4c", 0, 0.7111, 0.25]], "relaxed_in": "r²SCAN", "starting_structure": "a calculated one from the Alexandria database"}, "values": {"log_moment_slope_with_log_volume": 0.25, "hydrostatic_bulk_modulus_GPa": 69.6}, "ground_state": {"method": "r²SCAN", "program": "dft", "energy_above_hull_meV_per_atom": 366, "magnetic_order": "antiferromagnetic"}, "notes_on_the_results": {"notes": ["With 2% less and more volume (steps of 0.02 in ln V), and the shape and atoms relaxed, in the same magnetic order, the pressure changes by +1.44 and −1.34 GPa, which is a bulk modulus of 69.6 GPa. Each 1% of volume changes a by 0.09%, b by 0.57% and c by 0.34%.", "The integral of the spin density's size, which is 1.03 μB per atom, changes by −0.50% when squeezed and by +0.51% when stretched, so d ln m/d ln V is 0.25.", "Its elastic constants give a hydrostatic bulk modulus of 75.2 GPa instead, so the modulus and any slopes are rough.", "The remaining notes are on the crystal's structure and ground state.", "The crystal's relaxation began in space group I-42d with 8 atoms in the primitive cell, and didn't keep that symmetry.", "Against the structure on which the magnetic orders were first compared, the lowest one's relaxation strains the crystal by up to 21.0% and shifts atoms by up to 0.87 Å."]}, "run_times": {"this_property": ["r²SCAN relaxation in a fixed cell, 7 runs (16 atoms, 378 k-points, spin-polarised): from 32 s (3 steps) to 2.2 min (4 steps) on 16 vCPUs, summing to 8.4 min."]}}